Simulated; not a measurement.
{"formula": "Ca6Bi2AsP", "space_group": "P2_1/c", "property": "doping limits", "method": {"name": "r²SCAN+rVV10 supercells of the charged native defects, at one k-point, corrected for their size, and set against HSE06's band edges", "program": "VASP 6.6.1, with our DFT code for the band edges and the permittivity, and pydefect 0.10.1 for the correction", "known_error": "Where two crystals' limits differed by 0.75 eV or more, the one with the lower value had reached the higher measured carrier density in 26 of 26 p-type pairs, mostly against three oxides, and 36 of 47 n-type ones, and in wide gaps the limits can be too hopeful by 0.7 eV or more."}, "notes": ["A limit is the Fermi level at which the first of these native defects costs nothing, and says nothing of whether a dopant dissolves or is shallow.", "The remaining notes are on the crystal's structure and ground state.", "Without spin–orbit coupling, the gap in r²SCAN+rVV10 of a compound of Pb, Bi or Po can be far wider than the real one, as it is in PbTe and Bi₂Te₃.", "With spin–orbit coupling a gap in r²SCAN+rVV10 is usually too narrow, so it needn't be nearer the real one than the gap without."], "values": {"host_band_gap_eV": 1.37, "p_type_limit_above_valence_band_eV": null, "n_type_limit_below_conduction_band_eV": null, "growth_for_these_limits": "the best for each doping"}, "structure": {"cell": {"a": 7.514, "b": 7.875, "c": 13.065, "beta": 125.12}, "sites": [["Ca", "4e", 0.1447, 0.0444, 0.2525], ["Ca", "4e", 0.2504, 0.6944, 0.054], ["Ca", "4e", 0.3635, 0.1993, 0.0547], ["Bi", "4e", 0.2678, 0.0653, 0.7499], ["As", "2a", 0, 0, 0], ["P", "2d", 0.5, 0, 0.5]], "relaxed_in": "r²SCAN+rVV10", "starting_structure": "a calculated one from the Alexandria database"}, "ground_state": {"method": "r²SCAN+rVV10", "program": "our DFT code", "energy_above_hull_meV_per_atom": 6, "magnetic_order": "none"}, "notes_on_the_results": {"notes": ["The limits are from vacancies of Ca, Bi, As and P; interstitial Ca, Bi, As and P; the antisites P on Ca, As on Ca, Bi on Ca, Ca on P, Ca on As and Ca on Bi. Net charges are in brackets, with any spin. With its electrons paired, each is taken at its usual charges, or, if it has none, at growing charges of both signs, up to one that is too great for it, and beyond 4 only as far as its ions' full charges lead. Unpaired electrons are tried where one of those states has a level for them. A listed state needn't be the defect's stable one anywhere in the gap, and at a high charge may include carriers that the host traps beside it. The supercell has 60 atoms, and its images lie 10.9 Å apart. There, at one mean-value k-point, away from Γ, VASP relaxed 257 defect structures with PBEsol, and then, with r²SCAN+rVV10, each defect's best at each charge that it held. A relaxation stops, often at its first step in the second functional, once it is predicted to gain under 4 meV more in the first or 8 meV in the second, and that gain is counted. One that runs out of steps may have up to 50 meV left. The size correction (after Kumagai and Oba) uses a static permittivity of 17 to 25 by axis.", "Aligned by the mean electrostatic potential, HSE06's valence-band top lies 0.14 eV below r²SCAN+rVV10's, and its conduction-band bottom 0.06 eV below r²SCAN+rVV10's, whose gap is 1.28 eV with the supercell's settings. These values leave out spin–orbit coupling, which narrows the ground state's gap by 0.28 eV. The chemical potentials are bounded by the crystal's competing phases, calculated in our DFT code with r²SCAN+rVV10 at 0 K. Any lower form of its own formula is ignored. These energies put the crystal 6 meV per atom above its competing phases of other formulas, which is within the functional's error, so it is taken as level with them, which narrows the chemical potentials' range or fixes them.", "p-type limit: not settled, since the whole cell rearranged around Ca on P (5+), Ca on P (4+), Ca on As (5+), Ca on As (4+) and Ca on Bi (5+), which might pin first. The structures that did settle put it at −0.18 eV or more, counted from the valence-band top into the gap. Only with the Fermi level at that value would interstitial Ca (2+) cost nothing. This is with chemical potentials, counted from the elements at 0 K, of −1.42 eV for Ca, −0.52 eV for Bi, −1.33 eV for As and −1.33 eV for P, in equilibrium with solid Ca₃BiP from OQMD, solid Ca₃BiAs from Alexandria, solid Ca₄As₃ from the Materials Project and solid Ca₅Bi₄ from our own calculations. The limit depends on how stable solid Ca₃BiAs and solid Ca₅Bi₄ really are, for which only a predicted structure was used.", "In that growth, with the Fermi level at the valence-band top, the formation energies, in the order in which the donors would pin it, are 0.37 eV for interstitial Ca (2+), 0.65 eV for the As vacancy (3+), 0.69 eV for the Bi vacancy (3+), 0.54 eV for the As vacancy (2+, spin 1/2), 0.92 eV for the P vacancy (3+), 0.94 eV for interstitial Bi (3+), 0.68 eV for the P vacancy (2+, spin 1/2), 1.55 eV for Ca on Bi (4+, spin 1/2), 0.80 eV for interstitial Bi (2+, spin 1/2), 1.28 eV for interstitial As (3+), 1.03 eV for the Bi vacancy (2+, spin 1/2), 1.60 eV for Ca on P (3+), 1.77 eV for Bi on Ca (3+), 1.79 eV for Ca on Bi (3+), 1.37 eV for interstitial As (2+, spin 1/2), 1.38 eV for Bi on Ca (2+, spin 1/2), 2.18 eV for interstitial P (3+), 2.49 eV for As on Ca (3+), 2.61 eV for P on Ca (3+), 1.79 eV for interstitial P (2+, spin 1/2), 0.92 eV for interstitial Bi (+), 1.10 eV for Bi on Ca (+), 2.39 eV for Ca on P (2+, spin 1/2), 2.43 eV for As on Ca (2+, spin 1/2), 1.22 eV for the As vacancy (+), 1.23 eV for the P vacancy (+), 1.25 eV for interstitial As (+), 2.69 eV for Ca on Bi (2+, spin 1/2), 1.35 eV for interstitial P (+), 2.80 eV for Ca on As (2+, spin 1/2), 2.81 eV for P on Ca (2+, spin 1/2), 1.54 eV for interstitial Ca (+, spin 1/2), 4.89 eV for Ca on As (3+), 1.75 eV for the Bi vacancy (+), 2.47 eV for As on Ca (+), 2.89 eV for P on Ca (+), 3.95 eV for Ca on P (+), 3.96 eV for Ca on Bi (+, spin 1) and 4.14 eV for Ca on As (+, spin 1). Where a defect costs more at a greater charge, by these energies it never takes that charge with the Fermi level in the gap. For a lower form of Ca on As (3+) there is only a rough estimate from PBEsol, by which it would pin the Fermi level later. Interstitial Ca (2+) has 1 P at 2.93 Å, 1 As at 3.04 Å, 2 Bi at 3.08 to 3.12 Å and 3 Ca at 3.25 to 3.34 Å, and one Ca atom has moved 1.4 Å away from it.", "n-type limit: not settled, since the whole cell rearranged around one form of P on Ca (3−) and one form of As on Ca (3−), which might pin first. The structures that did settle put it at −0.53 eV or more, counted from the conduction-band bottom into the gap. Only with the Fermi level at that value would the Ca vacancy (2−) cost nothing. This is with chemical potentials, counted from the elements at 0 K, of −1.13 eV for Ca, −0.97 eV for Bi, −1.76 eV for As and −1.76 eV for P, in equilibrium with solid Ca₃As₂ from our own calculations, solid Ca₃BiP from OQMD, solid Ca₃BiAs from Alexandria and solid Ca₅Bi₂As (structure by analogy). The limit depends on how stable solid Ca₃As₂, solid Ca₃BiAs and solid Ca₅Bi₂As really are, for which only a predicted structure was used.", "In that growth, with the Fermi level at the conduction-band bottom, the formation energies, in the order in which the acceptors would pin it, are 1.06 eV for the Ca vacancy (2−), 1.70 eV for Bi on Ca (3−), 1.75 eV for interstitial P (3−), 1.83 eV for interstitial As (3−), 1.31 eV for interstitial As (2−, spin 1/2), 1.34 eV for interstitial P (2−, spin 1/2), 2.04 eV for interstitial Bi (3−), 0.82 eV for interstitial Bi (−), 2.65 eV for P on Ca (3−), 0.90 eV for interstitial As (−), 2.77 eV for As on Ca (3−), 1.98 eV for Bi on Ca (2−, spin 1/2), 0.99 eV for interstitial P (−), 2.90 eV for the As vacancy (2−, spin 1/2), 3.02 eV for P on Ca (2−, spin 1/2), 3.08 eV for As on Ca (2−, spin 1/2), 5.56 eV for Ca on Bi (3−, spin 1), 2.02 eV for the Ca vacancy (−, spin 1/2), 2.06 eV for Bi on Ca (−), 2.60 eV for the P vacancy (−), 5.24 eV for Ca on Bi (2−, spin 1/2), 2.66 eV for the As vacancy (−), 2.76 eV for the Bi vacancy (−, spin 1), 3.19 eV for As on Ca (−), 3.43 eV for P on Ca (−), 4.74 eV for Ca on Bi (−, spin 1) and 4.95 eV for Ca on As (−, spin 1). Where a defect costs more at a greater charge, by these energies it never takes that charge with the Fermi level in the gap. For Ca on As (3−) there is only a rough estimate from PBEsol, by which it would pin the Fermi level later. Around the Ca vacancy (2−), its nearest P (at first 2.83 Å away) moves about 0.1 Å outwards, its nearest As (at first 2.86 Å away) moves by under 0.05 Å on average, and its nearest Bi (at first 3.22 Å away) moves about 0.1 Å outwards.", "The P vacancy (3−), the P vacancy (2−), the As vacancy (3−), the Bi vacancy (3−), the Bi vacancy (2−), interstitial Bi (2−), P on Ca (5−), P on Ca (4−), As on Ca (5−), As on Ca (4−), Bi on Ca (5−), Bi on Ca (4−), Ca on P (−) and Ca on As (2−) are left out, since each doesn't hold that charge here, and gives electrons to the conduction band or to distant atoms. A hole or an electron in a wide orbital that is made of a band's own states is taken to move with that band's edge from r²SCAN to HSE06. The formation energies above include that change, which is 0.29 eV for interstitial P (3+), 0.14 eV for interstitial P (2+, spin 1/2), 0.29 eV for Bi on Ca (3+), 0.14 eV for Bi on Ca (2+, spin 1/2), −0.11 eV for the P vacancy (−), −0.11 eV for interstitial Bi (3−), −0.06 eV for Ca on As (−, spin 1), −0.11 eV for Ca on Bi (3−, spin 1) and −0.06 eV for Ca on Bi (2−, spin 1/2)."]}, "run_times": {"this_property": ["Our DFT code, r²SCAN single point (20 atoms, 18 k-points): 19 s on 4 vCPUs (AMD EPYC).", "Our DFT code, r²SCAN single point (20 atoms, 72 k-points): 20 s on 16 vCPUs (AMD EPYC).", "Our DFT code, r²SCAN single point with band energies (20 atoms, 18 k-points, bands at 53 k-points): 23 s on 16 vCPUs (AMD EPYC).", "Our DFT code, r²SCAN single point with band energies (20 atoms, 18 k-points, bands at 5 k-points): 26 s on 4 vCPUs (AMD EPYC).", "Our DFT code, HSE06 single point (20 atoms, 24 k-points): 3.4 min on 32 vCPUs (Intel Xeon).", "Our DFT code, r²SCAN single point with band energies (20 atoms, 36 k-points, bands at 4 k-points): 7 s on 16 vCPUs (AMD EPYC).", "Our DFT code, r²SCAN DFPT Γ-point phonons, permittivity and Born charges with their ground state (20 atoms, 36 k-points, further k-points of its own for the field's response): 4.8 min on 16 vCPUs (Intel Xeon).", "pydefect, finite-size charge corrections, 330 runs: 1 to 4 s each on 4 vCPUs, summing to 12 min.", "Its runs, timed or not, include those on the perfect crystal, and any on an element, but not those behind its hull of competing phases."]}}